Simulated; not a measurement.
{"formula": "Na3AcSb2Se6", "space_group": "C2/m", "property": "effective masses", "method": {"name": "r²SCAN+rVV10 without spin–orbit coupling or phonons, as the bare bands' conductivity masses, averaged over each edge's carriers at 300 K", "program": "The DFT code and BoltzTraP2 26.3.1", "known_error": "In our tests against HSE06 with spin–orbit coupling, r²SCAN's mean masses were 8% off for the electrons of 12 semiconductors and 13% off for the holes of nine, which were mostly too light."}, "notes": ["A carrier's mass is the harmonic mean over directions.", "The distance to the next band is the least at one k-point, among the states within 0.1 eV of the edge.", "Spin–orbit coupling on its heavy atoms can change the masses markedly.", "Coordinates of k are in the reciprocal axes of the conventional cell.", "The remaining notes are on the crystal's structure and ground state.", "The gap in r²SCAN+rVV10 is typically 20 to 30% too narrow, by our tests.", "With spin–orbit coupling a gap in r²SCAN+rVV10 is usually too narrow, so it needn't be nearer the real one than the gap without."], "structure": {"cell": {"a": 7.323, "b": 12.721, "c": 7.366, "beta": 109.48}, "sites": [["Na", "2a", 0, 0, 0], ["Na", "4g", 0, 0.334, 0], ["Ac", "2d", 0, 0.5, 0.5], ["Sb", "4h", 0, 0.1676, 0.5], ["Se", "4i", 0.2296, 0, 0.7431], ["Se", "8j", 0.2445, 0.1768, 0.2609]], "relaxed_in": "r²SCAN+rVV10", "starting_structure": "a calculated one from the Alexandria database"}, "values": {"electron_mass_mₑ": 0.72, "electron_masses_by_direction_mₑ": {"along b": 0.46, "at 9° from the normal to the bc plane": 0.61, "at 9° from c": 2.9}, "electron_density_of_states_mass_mₑ": 1.2, "effective_density_of_conduction_states_at_300_K_per_cm3": 3.2e+19, "conduction_bottom_at": "zone-boundary point k = (0, 0, 0.5)", "distance_to_the_next_conduction_band_eV": 0.39, "hole_mass_mₑ": 0.75, "hole_masses_by_direction_mₑ": {"along b": 0.53, "normal to the bc plane": 0.67, "along c": 1.7}, "hole_density_of_states_mass_mₑ": 2.6, "effective_density_of_valence_states_at_300_K_per_cm3": 1e+20, "valence_top_at": "near k = (0.36, 0.39, 0.21)", "distance_to_the_next_valence_band_eV": 0.11}, "ground_state": {"method": "r²SCAN+rVV10", "program": "dft", "energy_above_hull_meV_per_atom": 23, "magnetic_order": "none"}, "run_times": {"this_property": ["r²SCAN+rVV10 single point with band energies, 6 runs (12 atoms, 40 k-points): from 22 s (bands at 63 k-points) to 1.9 min (bands at 320 k-points) on 16 vCPUs (Intel Xeon), summing to 5.1 min.", "r²SCAN+rVV10 single point with band energies (12 atoms, 40 k-points, bands at 1 k-point): 44 s on 4 vCPUs (Intel Xeon).", "BoltzTraP2, band interpolation and Boltzmann transport (12 atoms, 4 bands, 692 irreducible k-points): 23 s on 4 vCPUs (AMD EPYC).", "Together these used 86 vCPU-minutes."]}}